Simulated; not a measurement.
{"formula": "Bi8S3", "space_group": "R-3m", "property": "plasma frequency and Fermi velocity", "method": {"name": "r²SCAN+rVV10", "program": "The DFT code and BoltzTraP2 26.3.1", "known_error": "In our tests on 28 metals, its plasma frequencies missed the measured ones by 13% in the median and were mostly too high, most of all in the magnets Fe and FeSn, at 1.7 and 2.6 times the measured."}, "caution": "Some of these results are doubtful; see the notes after them.", "values": {"plasma_frequency_eV": null, "rms_fermi_velocity_1e5_m_per_s": null, "resistivity_times_mean_free_path_1e-16_ohm_m2": null}, "structure": {"cell": {"a": 4.306, "c": 63.286}, "sites": [["Bi", "6c", 0, 0, 0.084], ["Bi", "6c", 0, 0, 0.1801], ["Bi", "6c", 0, 0, 0.3596], ["Bi", "6c", 0, 0, 0.4443], ["S", "3a", 0, 0, 0], ["S", "6c", 0, 0, 0.2864]], "relaxed_in": "r²SCAN+rVV10", "starting_structure": "a calculated one, made by putting other elements into a structure from the Materials Project or the Crystallography Open Database and relaxing it with the learned potential PET-OMat"}, "ground_state": {"method": "r²SCAN+rVV10", "program": "dft", "energy_above_hull_meV_per_atom": 37, "magnetic_order": "none"}, "notes_on_the_results": {"notes": ["The sums over the Fermi surface are at 300 K, without spin–orbit coupling. The plasma frequency is Drude's, unscreened. All electrons are taken to have one mean free path λ, which isn't calculated. Correlations that make electrons heavier are left out. The figures below failed a check, so they are only a guide, and aren't given as values.", "The plasma frequency is 1.10 eV in the ab plane and 0.96 along c, with a root mean square of 1.06. The root-mean-square velocity is 5.05 × 10⁵ m/s.", "The resistivity times λ is 230 × 10⁻¹⁶ Ω m² in the ab plane and 268 along c, with a harmonic mean of 242.", "These figures aren't settled: between the two densest k-meshes that were used, the lowest, the middle and the highest plasma frequency differ by 0.04, 0.08 and 0.08 eV, and their root mean square by 6%.", "These figures fail our check of the slopes at some points, where the interpolated ones are about 9% too shallow.", "The remaining notes are on the crystal's structure and ground state.", "The ground state's bands, in r²SCAN+rVV10, touch or overlap only slightly, and that functional can close a real gap.", "Spin–orbit coupling takes the ground state's density of states at the Fermi level from 0.06 to 0.26 per eV per atom."]}, "run_times": {"this_property": ["r²SCAN+rVV10 single point with band energies, 20 runs (11 atoms, 100 k-points): from 7 s (bands at 30 k-points) to 79 s (bands at 1,788 k-points) on 16 vCPUs (AMD EPYC), summing to 13 min.", "BoltzTraP2, band interpolation and Boltzmann transport, 5 runs (11 atoms): from 2 s (6 bands, 30 irreducible k-points) to 11 s (7 bands, 1,260 irreducible k-points) on 4 vCPUs (Intel Xeon), summing to 22 s.", "BoltzTraP2, band interpolation and Boltzmann transport, 2 runs (11 atoms, 7 bands): 66 s (3,718 irreducible k-points) and 7.4 min (10,725 irreducible k-points) on 32 vCPUs (AMD EPYC).", "Together these used 8.1 vCPU-hours."]}}